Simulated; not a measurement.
{"material": "amorphous Hf₀.₅Ti₀.₅O₁.₄₅N₀.₃₆ on Si", "family": "amorphous insulators on silicon, germanium and other cubic channels", "design": {"channel": "Si", "host": "Hf", "guest": "Ti", "share": 0.5, "nitrogen": 0.2}, "what": "one periodic stack of amorphous Hf₀.₅Ti₀.₅O₁.₄₅N₀.₃₆ and Si(001), with two interfaces", "formula": "Hf21Ti21N18O73Si88", "method": "A stack is periodic, with two abrupt interfaces on Si(001), and has no native oxide, interlayer, hydrogen or fixed charge. The insulator has just enough extra anions to take the electrons of the faces' cut bonds. The insulator was melted and quenched between the faces by the learned potential PET-MAD, with every mass set to 25 u, under restraints that keep the channel whole, its back bonds free of anions, the anions apart and the film unpolarised. Then r²SCAN relaxed it for up to about eight steps at one k-point, with the channel's inner planes held, and lined up the two sides by the potentials at their atoms. The insulator's edges are medians over 6 cells of the glass alone, which PET-MAD quenched and r²SCAN relaxed. They are from PBE0 with 1/ε∞ of exact exchange, in one snapshot of PET-MAD's zero-point and 300 K vibrations. The channel's edges are HSE06's at r²SCAN's lattice, with the valence edge raised as spin–orbit coupling raises r²SCAN's. The code is our DFT code, but for the channel's lattice and spin–orbit shift and the glass's ε∞, which are VASP's.", "check_against_measurements": {"summary": "This method failed its check, against internal photoemission from one group on 12 channels and photoemission from seven groups on silicon. Between channels, a change in the insulator's conduction edge over the channel's valence edge was 0.68 eV off (root mean square), where 0.5 was allowed and predicting no change gives 0.70. A change of insulator was 0.69 eV off for electrons, against 0.64, and 0.87 for holes, against 0.92. Without silica, both were about twice as far off as predicting no change. Against internal photoemission, the conduction edges of insulators other than silica lay 0.5 eV too low on silicon, on average, and 0.5 eV too high on germanium. Barriers for holes were 0.7 eV too high on average, and Al₂O₃'s and HfO₂'s on silicon 0.9 to 2.3 eV too high. Nine of the alloy channels weren't compared, SiGe among them. The channel's gap, which the barrier for electrons subtracts, is unchecked, as are the density, the permittivity and the bonds.", "properties": {}}, "caveats": ["The potential feels no long-range field, and it sets where the ions near the interface end up, and so the interface's dipole. Melting eight pairs again in r²SCAN moved their mean barriers by up to 0.7 eV, and the standard errors leave that out.", "A stack has a gap if r²SCAN gives it over 0.3 eV at its one k-point. The others are averaged in, and the mean is unsound if they are the majority.", "By our own rule, a cell is partly crystallised if its cations' strongest Bragg peak is over half a perfect crystal's. Glassy ones have 0.15 to 0.4 of it, and some lie between.", "The hybrid's gaps of these glasses can miss those of real films by about 2 eV either way. Silica's is 9.9 eV against a measured 8.9 (Afanas'ev and Stesmans, 2000)."], "against_photoemission": "This very pair wasn't compared. In the check's Al₂Hf₂O₇ on Si, the insulator's conduction edge over the channel's valence edge is 0.76 eV below one group's measured value, and the barrier for holes is 1.77 eV above one group's measured value. In the check's HfO₂ on Si, the insulator's conduction edge over the channel's valence edge is 0.65 eV below the median of 3 series of measurements (whose values span 0.1 eV), and the barrier for holes is 1.12 eV above the median of 6 series of measurements (whose values span 0.6 eV). In the check's Hf₀.₇Si₀.₃O₂ on Si, the insulator's conduction edge over the channel's valence edge is 0.37 eV below the median of 2 series of measurements (whose values span 0.5 eV), and the barrier for holes is 1.20 eV above the median of 2 series of measurements (whose values span 0.6 eV). In the check's Hf₀.₉Si₀.₁O₂ on Si, the insulator's conduction edge over the channel's valence edge is 0.25 eV below one group's measured value, and the barrier for holes is 0.63 eV above one group's measured value. In the check's TiO₂ on Si, the barrier for holes is 1.13 eV above one group's measured value. Nitrogen moves the valence edge, and this design may miss by another amount.", "this_stack": {"electron_barrier_ev": null, "hole_barrier_ev": null, "r2scan_gap_at_one_k_point_ev": 0.044}, "mean_of_all_stacks": {"electron_barrier_ev": null, "hole_barrier_ev": null, "percent_with_a_gap": 40.0}, "partly_crystallised": false, "strongest_bragg_peak_of_the_cations": 0.26, "mean_atom_of_the_channel_faces": {"bonds_to_insulator_anions": 2.0, "bonds_to_insulator_cations": 0.125, "bonds_along_the_face": 0.0, "share_with_under_four_bonds": 0.0}, "largest_force_left_ev_angstrom": 0.651, "quench_ps": 13.8, "structure_from_learned_potential": {"lattice_angstrom": [[10.88, 0.0, 0.0], [0.0, 10.88, 0.0], [0.0, 0.0, 30.679]], "sites_fractional": [["Si", 0.0133, 0.009, 0.4495], ["Si", 0.2274, 0.1924, 0.4489], ["Si", 0.9847, 0.4643, 0.4455], ["Si", 0.264, 0.7805, 0.4498], ["Si", 0.4775, 0.9617, 0.4436], ["Si", 0.7662, 0.2701, 0.4498], ["Si", 0.4981, 0.5271, 0.4406], ["Si", 0.7166, 0.7127, 0.4433], ["Si", 0.1305, 0.3628, 0.3981], ["Si", 0.3755, 0.113, 0.4004], ["Si", 0.1184, 0.8728, 0.4016], ["Si", 0.3619, 0.6373, 0.3978], ["Si", 0.6176, 0.3732, 0.4036], ["Si", 0.8692, 0.119, 0.4046], ["Si", 0.6229, 0.8644, 0.3984], ["Si", 0.8745, 0.6136, 0.4022], ["Si", 0.9943, 0.2412, 0.3564], ["Si", 0.2452, 0.9948, 0.3556], ["Si", 0.9969, 0.7453, 0.3571], ["Si", 0.248, 0.4997, 0.3547], ["Si", 0.4974, 0.2473, 0.3571], ["Si", 0.748, 0.9981, 0.3566], ["Si", 0.4958, 0.7489, 0.3531], ["Si", 0.7464, 0.4941, 0.3563], ["Si", 0.125, 0.125, 0.3103], ["Si", 0.375, 0.375, 0.3103], ["Si", 0.125, 0.625, 0.3103], ["Si", 0.375, 0.875, 0.3103], ["Si", 0.625, 0.125, 0.3103], ["Si", 0.875, 0.375, 0.3103], ["Si", 0.625, 0.625, 0.3103], ["Si", 0.875, 0.875, 0.3103], ["Si", 0.0, 0.0, 0.266], ["Si", 0.25, 0.25, 0.266], ["Si", 0.0, 0.5, 0.266], ["Si", 0.25, 0.75, 0.266], ["Si", 0.5, 0.0, 0.266], ["Si", 0.75, 0.25, 0.266], ["Si", 0.5, 0.5, 0.266], ["Si", 0.75, 0.75, 0.266], ["Si", 0.125, 0.375, 0.2216], ["Si", 0.375, 0.125, 0.2216], ["Si", 0.125, 0.875, 0.2216], ["Si", 0.375, 0.625, 0.2216], ["Si", 0.625, 0.375, 0.2216], ["Si", 0.875, 0.125, 0.2216], ["Si", 0.625, 0.875, 0.2216], ["Si", 0.875, 0.625, 0.2216], ["Si", 0.0, 0.25, 0.1773], ["Si", 0.25, 0.0, 0.1773], ["Si", 0.0, 0.75, 0.1773], ["Si", 0.25, 0.5, 0.1773], ["Si", 0.5, 0.25, 0.1773], ["Si", 0.75, 0.0, 0.1773], ["Si", 0.5, 0.75, 0.1773], ["Si", 0.75, 0.5, 0.1773], ["Si", 0.125, 0.125, 0.133], ["Si", 0.375, 0.375, 0.133], ["Si", 0.125, 0.625, 0.133], ["Si", 0.375, 0.875, 0.133], ["Si", 0.625, 0.125, 0.133], ["Si", 0.875, 0.375, 0.133], ["Si", 0.625, 0.625, 0.133], ["Si", 0.875, 0.875, 0.133], ["Si", 0.9927, 0.0073, 0.0884], ["Si", 0.2533, 0.2491, 0.0889], ["Si", 0.0014, 0.5001, 0.0886], ["Si", 0.2497, 0.7506, 0.0882], ["Si", 0.5004, 0.0006, 0.0869], ["Si", 0.7496, 0.2504, 0.0868], ["Si", 0.4985, 0.5014, 0.0874], ["Si", 0.7526, 0.752, 0.0912], ["Si", 0.1355, 0.3823, 0.0455], ["Si", 0.3749, 0.126, 0.0417], ["Si", 0.119, 0.8776, 0.0476], ["Si", 0.3755, 0.6313, 0.0421], ["Si", 0.6273, 0.3772, 0.0426], ["Si", 0.8742, 0.1336, 0.0392], ["Si", 0.6372, 0.8773, 0.0458], ["Si", 0.8788, 0.633, 0.0473], ["Si", 0.0261, 0.251, 0.0002], ["Si", 0.216, 0.0204, 0.0034], ["Si", 0.9899, 0.7659, 0.0005], ["Si", 0.2733, 0.487, 0.997], ["Si", 0.4822, 0.2738, 0.9985], ["Si", 0.7736, 0.9785, 0.9964], ["Si", 0.5275, 0.7386, 0.0032], ["Si", 0.7322, 0.5352, 0.0046], ["O", 0.0707, 0.228, 0.8783], ["Hf", 0.3092, 0.4363, 0.6101], ["O", 0.0148, 0.3423, 0.7924], ["O", 0.7392, 0.3498, 0.6968], ["O", 0.5226, 0.2336, 0.694], ["O", 0.1081, 0.1253, 0.988], ["N", 0.4743, 0.0242, 0.7691], ["Hf", 0.5263, 0.185, 0.629], ["Ti", 0.7318, 0.9114, 0.7119], ["O", 0.4773, 0.8337, 0.9666], ["Hf", 0.1314, 0.0761, 0.9119], ["Hf", 0.3859, 0.676, 0.8407], ["Ti", 0.4128, 0.2313, 0.901], ["O", 0.3961, 0.0779, 0.6597], ["O", 0.195, 0.7206, 0.4929], ["Ti", 0.0478, 0.5382, 0.6827], ["Hf", 0.6741, 0.8026, 0.8478], ["Ti", 0.0499, 0.9138, 0.8184], ["O", 0.3747, 0.6948, 0.7095], ["O", 0.166, 0.0197, 0.8495], ["Ti", 0.1142, 0.6198, 0.5297], ["O", 0.3154, 0.9262, 0.7196], ["Hf", 0.4874, 0.0506, 0.8345], ["O", 0.1589, 0.8018, 0.6726], ["O", 0.7469, 0.4823, 0.8794], ["O", 0.7137, 0.2228, 0.4978], ["Hf", 0.0559, 0.8006, 0.6138], ["O", 0.6097, 0.6147, 0.459], ["O", 0.3132, 0.762, 0.7859], ["O", 0.1461, 0.065, 0.669], ["Ti", 0.5815, 0.3595, 0.73], ["N", 0.4704, 0.5094, 0.8182], ["O", 0.8104, 0.1723, 0.8466], ["Ti", 0.3647, 0.8821, 0.9269], ["O", 0.7416, 0.026, 0.7569], ["O", 0.7704, 0.7647, 0.4884], ["Hf", 0.7107, 0.147, 0.901], ["N", 0.8696, 0.8699, 0.8282], ["Ti", 0.1987, 0.7756, 0.7346], ["O", 0.2039, 0.3683, 0.8346], ["O", 0.375, 0.3842, 0.8877], ["O", 0.496, 0.491, 0.7153], ["Hf", 0.0441, 0.0535, 0.7264], ["Hf", 0.9345, 0.8348, 0.9111], ["O", 0.0312, 0.4937, 0.8917], ["O", 0.2237, 0.4861, 0.6691], ["Hf", 0.2895, 0.9275, 0.6498], ["O", 0.5794, 0.8277, 0.7224], ["O", 0.2131, 0.5959, 0.8442], ["O", 0.3995, 0.4896, 0.479], ["Hf", 0.6018, 0.8944, 0.5981], ["O", 0.9438, 0.1815, 0.6181], ["O", 0.7072, 0.3845, 0.7779], ["O", 0.4302, 0.5677, 0.6332], ["O", 0.7792, 0.464, 0.6029], ["O", 0.5619, 0.2042, 0.866], ["N", 0.9879, 0.074, 0.7943], ["O", 0.6653, 0.9923, 0.852], ["Ti", 0.0811, 0.2229, 0.6506], ["Ti", 0.3766, 0.3674, 0.8132], ["O", 0.7371, 0.9872, 0.5528], ["O", 0.5609, 0.0242, 0.4837], ["Ti", 0.2398, 0.4329, 0.4679], ["O", 0.38, 0.3823, 0.99], ["O", 0.9236, 0.9191, 0.601], ["O", 0.4541, 0.8247, 0.6329], ["O", 0.7166, 0.7602, 0.576], ["Hf", 0.1739, 0.3757, 0.9024], ["O", 0.9624, 0.6574, 0.6502], ["N", 0.7178, 0.6772, 0.8014], ["O", 0.3452, 0.1872, 0.8374], ["Hf", 0.8014, 0.6366, 0.6139], ["Ti", 0.8864, 0.4151, 0.9182], ["N", 0.8159, 0.5192, 0.9575], ["O", 0.2596, 0.2141, 0.9279], ["O", 0.8297, 0.7871, 0.7266], ["Hf", 0.8292, 0.3276, 0.6402], ["O", 0.7975, 0.2774, 0.9297], ["Ti", 0.6347, 0.098, 0.5263], ["N", 0.98, 0.2243, 0.7068], ["Hf", 0.8624, 0.8444, 0.5342], ["Hf", 0.1131, 0.5073, 0.7961], ["O", 0.7181, 0.0211, 0.95], ["Hf", 0.3822, 0.128, 0.7274], ["Ti", 0.6924, 0.6088, 0.9221], ["O", 0.0699, 0.7914, 0.8692], ["O", 0.7146, 0.1891, 0.6226], ["Ti", 0.8718, 0.7331, 0.7825], ["N", 0.3764, 0.8699, 0.466], ["O", 0.967, 0.6138, 0.804], ["O", 0.4205, 0.0131, 0.8938], ["O", 0.4968, 0.84, 0.8243], ["N", 0.1519, 0.6069, 0.7354], ["N", 0.1116, 0.1135, 0.4658], ["N", 0.6855, 0.9585, 0.6496], ["Hf", 0.1359, 0.1929, 0.8163], ["O", 0.8747, 0.3706, 0.4615], ["O", 0.2751, 0.2835, 0.4889], ["Ti", 0.8352, 0.0367, 0.6326], ["O", 0.0055, 0.4018, 0.6483], ["O", 0.2796, 0.4318, 0.7645], ["O", 0.2097, 0.1462, 0.7542], ["O", 0.8955, 0.9958, 0.6859], ["N", 0.6193, 0.6275, 0.9797], ["O", 0.9538, 0.9414, 0.4922], ["Ti", 0.4466, 0.8597, 0.7572], ["Ti", 0.3132, 0.5336, 0.7171], ["N", 0.0447, 0.7255, 0.9506], ["N", 0.3113, 0.7368, 0.9003], ["O", 0.2032, 0.8885, 0.5954], ["O", 0.6679, 0.664, 0.6558], ["O", 0.2159, 0.542, 0.569], ["O", 0.5242, 0.2237, 0.9502], ["O", 0.2201, 0.5171, 0.948], ["O", 0.5264, 0.062, 0.5765], ["N", 0.0714, 0.8617, 0.7618], ["O", 0.9388, 0.4962, 0.7247], ["O", 0.8784, 0.8683, 0.9834], ["O", 0.4632, 0.2796, 0.769], ["O", 0.2137, 0.2822, 0.6232], ["O", 0.9626, 0.0106, 0.9139], ["Hf", 0.6572, 0.5124, 0.8229], ["O", 0.0222, 0.3304, 0.9546], ["Ti", 0.8189, 0.0423, 0.8106], ["N", 0.0814, 0.4945, 0.4889], ["Ti", 0.1537, 0.6666, 0.9029], ["Ti", 0.5013, 0.678, 0.6655], ["O", 0.7647, 0.758, 0.9062], ["O", 0.4567, 0.3274, 0.6019], ["Hf", 0.8821, 0.3378, 0.7463], ["N", 0.2341, 0.9565, 0.9536], ["N", 0.9811, 0.7044, 0.5607], ["O", 0.5719, 0.6589, 0.8767]]}, "structure_after_r2scan": {"lattice_angstrom": [[10.88, 0.0, 0.0], [0.0, 10.88, 0.0], [0.0, 0.0, 30.679]], "sites_fractional": [["Si", 0.0171, 0.0103, 0.4465], ["Si", 0.2268, 0.2057, 0.4456], ["Si", 0.9843, 0.4662, 0.4428], ["Si", 0.2687, 0.775, 0.4465], ["Si", 0.477, 0.9642, 0.4408], ["Si", 0.7695, 0.2693, 0.4473], ["Si", 0.5052, 0.5261, 0.4371], ["Si", 0.7223, 0.7119, 0.4407], ["Si", 0.1319, 0.3659, 0.3994], ["Si", 0.3752, 0.1167, 0.3996], ["Si", 0.121, 0.871, 0.4008], ["Si", 0.3657, 0.6344, 0.3959], ["Si", 0.6207, 0.3703, 0.4021], ["Si", 0.871, 0.1186, 0.4033], ["Si", 0.6267, 0.8669, 0.3981], ["Si", 0.8758, 0.6139, 0.3997], ["Si", 0.9963, 0.2428, 0.3563], ["Si", 0.2459, 0.9954, 0.3552], ["Si", 0.9982, 0.7465, 0.3559], ["Si", 0.248, 0.4984, 0.3543], ["Si", 0.4976, 0.2472, 0.3559], ["Si", 0.7493, 0.9992, 0.3555], ["Si", 0.4986, 0.751, 0.3528], ["Si", 0.7466, 0.494, 0.3552], ["Si", 0.125, 0.125, 0.3103], ["Si", 0.375, 0.375, 0.3103], ["Si", 0.125, 0.625, 0.3103], ["Si", 0.375, 0.875, 0.3103], ["Si", 0.625, 0.125, 0.3103], ["Si", 0.875, 0.375, 0.3103], ["Si", 0.625, 0.625, 0.3103], ["Si", 0.875, 0.875, 0.3103], ["Si", 0.0, 0.0, 0.266], ["Si", 0.25, 0.25, 0.266], ["Si", 0.0, 0.5, 0.266], ["Si", 0.25, 0.75, 0.266], ["Si", 0.5, 0.0, 0.266], ["Si", 0.75, 0.25, 0.266], ["Si", 0.5, 0.5, 0.266], ["Si", 0.75, 0.75, 0.266], ["Si", 0.125, 0.375, 0.2216], ["Si", 0.375, 0.125, 0.2216], ["Si", 0.125, 0.875, 0.2216], ["Si", 0.375, 0.625, 0.2216], ["Si", 0.625, 0.375, 0.2216], ["Si", 0.875, 0.125, 0.2216], ["Si", 0.625, 0.875, 0.2216], ["Si", 0.875, 0.625, 0.2216], ["Si", 0.0, 0.25, 0.1773], ["Si", 0.25, 0.0, 0.1773], ["Si", 0.0, 0.75, 0.1773], ["Si", 0.25, 0.5, 0.1773], ["Si", 0.5, 0.25, 0.1773], ["Si", 0.75, 0.0, 0.1773], ["Si", 0.5, 0.75, 0.1773], ["Si", 0.75, 0.5, 0.1773], ["Si", 0.125, 0.125, 0.133], ["Si", 0.375, 0.375, 0.133], ["Si", 0.125, 0.625, 0.133], ["Si", 0.375, 0.875, 0.133], ["Si", 0.625, 0.125, 0.133], ["Si", 0.875, 0.375, 0.133], ["Si", 0.625, 0.625, 0.133], ["Si", 0.875, 0.875, 0.133], ["Si", 0.9913, 0.0088, 0.0883], ["Si", 0.2519, 0.2508, 0.0888], ["Si", 0.0007, 0.5014, 0.0884], ["Si", 0.248, 0.7523, 0.0882], ["Si", 0.4985, 0.0027, 0.0869], ["Si", 0.7479, 0.252, 0.087], ["Si", 0.497, 0.503, 0.0873], ["Si", 0.7506, 0.7546, 0.0906], ["Si", 0.1353, 0.3849, 0.045], ["Si", 0.374, 0.1295, 0.0409], ["Si", 0.1186, 0.8809, 0.047], ["Si", 0.374, 0.6339, 0.0418], ["Si", 0.6267, 0.3796, 0.0421], ["Si", 0.8722, 0.1368, 0.0388], ["Si", 0.6342, 0.8812, 0.0449], ["Si", 0.8779, 0.6347, 0.0466], ["Si", 0.0239, 0.2558, 1.0], ["Si", 0.214, 0.0258, 0.0029], ["Si", 0.9866, 0.7716, 0.0006], ["Si", 0.2738, 0.4889, 0.9968], ["Si", 0.4813, 0.2779, 0.998], ["Si", 0.77, 0.9841, 0.9958], ["Si", 0.524, 0.7428, 0.0026], ["Si", 0.7292, 0.5389, 0.0042], ["O", 0.0661, 0.2354, 0.879], ["Hf", 0.3265, 0.4203, 0.6029], ["O", 0.0134, 0.3494, 0.7881], ["O", 0.7089, 0.3367, 0.6996], ["O", 0.4734, 0.2359, 0.6928], ["O", 0.1061, 0.1303, 0.9862], ["N", 0.4474, 0.0379, 0.7666], ["Hf", 0.5293, 0.1639, 0.6315], ["Ti", 0.7317, 0.9102, 0.7106], ["O", 0.4746, 0.8327, 0.9639], ["Hf", 0.128, 0.0832, 0.9125], ["Hf", 0.3771, 0.6853, 0.8386], ["Ti", 0.4091, 0.2459, 0.9017], ["O", 0.402, 0.036, 0.6548], ["O", 0.2043, 0.7149, 0.4908], ["Ti", 0.0469, 0.5357, 0.6808], ["Hf", 0.665, 0.816, 0.8484], ["Ti", 0.0375, 0.9239, 0.8212], ["O", 0.3659, 0.6974, 0.6881], ["O", 0.1616, 0.0245, 0.85], ["Ti", 0.1179, 0.619, 0.5274], ["O", 0.307, 0.917, 0.7188], ["Hf", 0.4754, 0.0688, 0.832], ["O", 0.1458, 0.8154, 0.6747], ["O", 0.743, 0.4925, 0.8782], ["O", 0.7196, 0.2181, 0.4953], ["Hf", 0.0621, 0.8054, 0.6144], ["O", 0.6131, 0.6162, 0.4562], ["O", 0.3196, 0.7458, 0.7764], ["O", 0.1575, 0.1068, 0.6788], ["Ti", 0.5607, 0.3586, 0.7287], ["N", 0.4612, 0.5229, 0.8178], ["O", 0.7981, 0.1832, 0.845], ["Ti", 0.3622, 0.888, 0.9253], ["O", 0.7437, 0.0316, 0.7537], ["O", 0.783, 0.759, 0.4855], ["Hf", 0.7004, 0.1564, 0.9009], ["N", 0.858, 0.8805, 0.8294], ["Ti", 0.1827, 0.7807, 0.735], ["O", 0.1963, 0.3784, 0.8342], ["O", 0.367, 0.3972, 0.8877], ["O", 0.4915, 0.5029, 0.7084], ["Hf", 0.021, 0.0872, 0.727], ["Hf", 0.9231, 0.8428, 0.9121], ["O", 0.0273, 0.503, 0.8908], ["O", 0.2425, 0.4811, 0.6622], ["Hf", 0.328, 0.8618, 0.6514], ["O", 0.5763, 0.843, 0.7227], ["O", 0.2038, 0.6099, 0.8404], ["O", 0.4081, 0.4855, 0.4759], ["Hf", 0.6182, 0.8832, 0.5935], ["O", 0.9474, 0.1788, 0.6181], ["O", 0.6953, 0.4093, 0.777], ["O", 0.4611, 0.5437, 0.618], ["O", 0.8023, 0.4487, 0.6082], ["O", 0.5529, 0.2177, 0.8654], ["N", 0.9807, 0.0807, 0.7948], ["O", 0.6535, 0.0052, 0.8483], ["Ti", 0.0933, 0.2307, 0.6431], ["Ti", 0.372, 0.38, 0.8127], ["O", 0.7401, 0.9749, 0.5452], ["O", 0.555, 0.0322, 0.4812], ["Ti", 0.2532, 0.4348, 0.4875], ["O", 0.3815, 0.3866, 0.9862], ["O", 0.9371, 0.9281, 0.5961], ["O", 0.4851, 0.7914, 0.6244], ["O", 0.7333, 0.7492, 0.5737], ["Hf", 0.1687, 0.3839, 0.903], ["O", 0.9737, 0.6564, 0.6468], ["N", 0.7083, 0.6933, 0.8016], ["O", 0.3344, 0.1994, 0.8382], ["Hf", 0.8164, 0.623, 0.6114], ["Ti", 0.8807, 0.424, 0.9175], ["N", 0.8115, 0.5279, 0.9562], ["O", 0.2565, 0.2224, 0.9271], ["O", 0.8268, 0.7852, 0.7271], ["Hf", 0.8347, 0.3153, 0.6509], ["O", 0.7906, 0.286, 0.9279], ["Ti", 0.638, 0.0951, 0.5238], ["N", 0.9356, 0.2375, 0.7079], ["Hf", 0.8734, 0.8407, 0.5311], ["Hf", 0.1128, 0.513, 0.7944], ["O", 0.7178, 0.025, 0.9482], ["Hf", 0.3414, 0.1088, 0.7178], ["Ti", 0.6832, 0.6157, 0.9217], ["O", 0.0531, 0.7923, 0.8685], ["O", 0.7183, 0.181, 0.6298], ["Ti", 0.8671, 0.7393, 0.7831], ["N", 0.3806, 0.8659, 0.4618], ["O", 0.9473, 0.597, 0.7945], ["O", 0.4173, 0.0166, 0.8906], ["O", 0.485, 0.8496, 0.822], ["N", 0.1415, 0.6037, 0.7295], ["N", 0.1118, 0.121, 0.4598], ["N", 0.6974, 0.9459, 0.647], ["Hf", 0.1311, 0.201, 0.8177], ["O", 0.8742, 0.3727, 0.4587], ["O", 0.2832, 0.2748, 0.4902], ["Ti", 0.8452, 0.0327, 0.6322], ["O", 0.0265, 0.3903, 0.6486], ["O", 0.2793, 0.4396, 0.7626], ["O", 0.1962, 0.1568, 0.7566], ["O", 0.9071, 0.9895, 0.6844], ["N", 0.6161, 0.6309, 0.9795], ["O", 0.9651, 0.9388, 0.4898], ["Ti", 0.4459, 0.8708, 0.7585], ["Ti", 0.3071, 0.5417, 0.7127], ["N", 0.0391, 0.7334, 0.9499], ["N", 0.2995, 0.7479, 0.8975], ["O", 0.2299, 0.8416, 0.5976], ["O", 0.685, 0.6476, 0.6547], ["O", 0.2435, 0.4998, 0.5498], ["O", 0.5259, 0.2282, 0.9493], ["O", 0.2156, 0.5226, 0.9484], ["O", 0.5417, 0.0547, 0.5759], ["N", 0.0618, 0.8491, 0.7683], ["O", 0.9087, 0.4935, 0.7102], ["O", 0.8753, 0.8738, 0.9828], ["O", 0.4778, 0.2941, 0.7756], ["O", 0.2187, 0.2725, 0.6107], ["O", 0.9602, 0.0165, 0.9121], ["Hf", 0.6478, 0.5289, 0.8234], ["O", 0.0156, 0.336, 0.9544], ["Ti", 0.8088, 0.0513, 0.8096], ["N", 0.0731, 0.5039, 0.4871], ["Ti", 0.1428, 0.6752, 0.9025], ["Ti", 0.5184, 0.6356, 0.6593], ["O", 0.7551, 0.7659, 0.9059], ["O", 0.4632, 0.3001, 0.5996], ["Hf", 0.8638, 0.3629, 0.7506], ["N", 0.2335, 0.9636, 0.9526], ["N", 0.9918, 0.7011, 0.5612], ["O", 0.5638, 0.6684, 0.8757]]}, "definitions": "The barrier for holes is the channel's valence edge less the insulator's, and that for electrons is the insulator's conduction edge less the channel's. By our own rule, the glass's valence edge passes over one filled level for every 20 anions, which in oxides usually puts it 0.2 to 0.7 eV under the highest, and with nitrogen can put it further. Its conduction edge passes over up to as many empty levels that are spread over fewer than ten atoms.", "notes_on_the_results": {"why_null": "Most of this design's stacks have no gap, so charge can cross their interfaces and pin the line-up. The mean barriers are left null, as are those of each stack with no gap."}, "run_times": ["r²SCAN and HSE06 on the channel's crystal in our DFT code (8 atoms): 26 s on 16 vCPUs (Intel Xeon).", "melt, quench and vibrations of the glass with PET-MAD, 6 runs (107 atoms): 1,925 to 3,617 s each on 4 vCPUs (AMD EPYC).", "r²SCAN relaxation of the glass in our DFT code, 6 runs (107 atoms): 217 to 420 s each on 16 vCPUs (AMD EPYC).", "levels of the glass in our DFT code, once with HSE06 and twice with dielectric-dependent PBE0, 6 runs (107 atoms): 442 to 1,060 s each on 16 vCPUs (AMD EPYC, Intel Xeon).", "melt and quench of the insulator on the channel with PET-MAD, 10 runs (221 atoms): 563 to 1,511 s each on 16 vCPUs (AMD EPYC, Intel Xeon).", "r²SCAN relaxation of the stack in our DFT code, 10 runs (221 atoms): 122 to 383 s each on 16 vCPUs (AMD EPYC, Intel Xeon)."]}